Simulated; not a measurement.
{"material": "amorphous SiO₂/largely crystalline HfO₂ with an oxide layer of 50% Nb and 50% Ta", "family": "dipole layers between amorphous silica and largely crystalline hafnia", "design": {"dopant": "Nb", "codopant": "Ta", "share": 50}, "added_cations_1e14_per_cm2": {"Nb": 3.63, "Ta": 3.63}, "method": "Learned potentials made this structure. NEP89 quenched the two films, and PET-MAD relaxed them, and then, with every mass set to 25 u, melted the middle of the stack at 5000 K, held it at 3200 K for 4.5 ps, cooled it to 1400 K in 9 ps and then to 100 K, and relaxed it. r²SCAN at 500 eV (PAW, Γ point, dipole correction) then relaxed it for up to 12 steps, towards 0.12 eV/Å. Atoms tagged 0 stayed where the potentials put them, and those tagged 2 moved as one body. The undoped stacks' and crystalline oxides' values were calculated beforehand in the DFT code, with the same PAW files. A threshold shift is the vacuum step of a blank, which is the same stack with a layer of HfO₂, less this stack's.", "check_against_measurements": "This method missed its check: for six elements, differences between mean shifts were 0.32 V off, where 0.25 was allowed and predicting no change gives 0.44. That supports a large change's direction, and not its size. The other quantities are unchecked. No measured shift was compared for Nb.", "limits": "There is no silicon channel, gate metal or fixed charge, and the layer was put at the interface by hand. The potentials have no explicit long-range electrostatics. PET-MAD's energies favour large dipoles more than r²SCAN's do, so it probably exaggerates differences between layers. The slab's free faces can set its gap. The melt's height is fixed by an assumed volume for each oxide, which the added thickness mostly repeats.", "note": "This is one small glass. Its step scatters from glass to glass by 0.6 to 1.2 V, depending on the layer, so only the mean of many is a prediction. A state's shares are as the DFT code divides it among the atoms, and another division would give other shares.", "zero_of_the_shifts": "The blank only adds HfO₂ to HfO₂, which should shift nothing, yet its vacuum step lies 0.26 ± 0.05 V from that of the stack with no layer, for an unknown cause. So the zero of these shifts is unsure by about that much, and those from the blank were mostly more negative than the measured ones. This layer's mean shift is negative from the blank and positive from the stack with no layer, so the calculation doesn't show which way it moves a threshold.", "threshold_shift_of_all_cells_V": {"mean": -0.201, "standard_error": 0.067, "cells": 128, "mean_from_the_stack_with_no_layer": 0.063}, "r2SCAN": {"vacuum_step_hafnia_less_silica_eV": -1.95, "slab_gap_eV": 3.631, "highest_filled_state_shares": {"O": 0.95, "Si": 0.0, "Hf": 0.04, "Nb": 0.0, "Ta": 0.01}, "lowest_empty_state_shares": {"O": 0.34, "Si": 0.0, "Hf": 0.08, "Nb": 0.55, "Ta": 0.03}, "threshold_shift_V": 0.488, "largest_force_left_eV_per_angstrom": 0.118, "dopants": {"Nb": {"effective_coordination_number": 4.47, "oxygen_bond_angstrom": 1.919, "share_of_its_oxygens_on_Si": 0.22, "share_of_its_oxygens_on_Hf": 0.67}, "Ta": {"effective_coordination_number": 4.75, "oxygen_bond_angstrom": 1.914, "share_of_its_oxygens_on_Si": 0.24, "share_of_its_oxygens_on_Hf": 0.59}}, "Si_O_Si_bridges": 43, "oxygens_on_one_Si": 10, "O_O_bonds": 0}, "structure_from_the_learned_potentials": {"cell_angstrom": [10.5, 10.5, 30.0], "elements": "O Si O O O O O O O O O O O Si Si Si O O Si Si O O O O Si Si O Si Si O Si O Si O O O O Si O Si Si O O O Si O O O O O Si O O O O O O O Si O Si O Si O O Si Si Si Si O O O Hf O O Hf Hf O O O O O O O O O O O O Hf O O O Hf O Hf O O O O O O Hf O Hf O O Hf Hf Hf O O Hf O O O Hf Hf O O O O Hf O Hf Hf O Hf O Hf O Hf O O Hf Hf O O O Hf O O O Hf O O O O Nb O O Nb O Ta O O O O O O Nb Ta O Ta O O Ta O O Nb O O", "tags": "0110011100010000110011011111000110010011100000101001011000011110001100111112112222211121222111121121222111221121222211221121212211222112221112121111111111111111111111111111", "positions_angstrom": [[9.02, 7.674, 6.196], [4.375, 7.764, 15.348], [3.01, 7.31, 11.168], [6.569, 7.898, 8.806], [5.704, 0.952, 7.848], [1.916, 9.049, 12.787], [8.432, 7.789, 10.528], [3.018, 1.636, 9.69], [7.184, 9.766, 6.258], [5.627, 4.313, 5.63], [6.888, 3.154, 7.515], [1.185, 2.914, 10.884], [9.786, 10.264, 6.156], [10.114, 6.482, 6.534], [3.222, 9.884, 6.476], [6.782, 3.162, 5.886], [5.991, 7.874, 15.284], [1.74, 6.491, 13.367], [4.653, 4.762, 6.896], [9.652, 3.538, 6.171], [5.634, 5.72, 10.421], [0.528, 7.692, 10.339], [3.261, 10.345, 8.028], [5.859, 2.95, 9.869], [9.801, 7.969, 11.332], [1.877, 6.866, 10.052], [1.724, 10.07, 10.389], [0.203, 5.988, 13.445], [9.175, 4.836, 8.793], [6.327, 1.685, 5.396], [5.993, 0.391, 6.324], [7.237, 10.068, 10.426], [1.044, 10.066, 11.873], [0.166, 2.249, 6.029], [3.303, 5.57, 6.471], [0.164, 4.576, 12.643], [5.41, 5.811, 7.862], [2.508, 6.942, 6.888], [5.722, 0.692, 12.307], [5.215, 4.186, 10.778], [7.733, 8.82, 9.502], [2.224, 7.022, 8.481], [3.272, 8.268, 6.396], [9.987, 6.098, 8.126], [8.67, 9.215, 6.687], [1.891, 0.118, 5.855], [6.539, 10.353, 15.795], [4.352, 3.371, 7.732], [5.514, 3.83, 12.327], [10.084, 5.055, 5.724], [0.534, 0.724, 6.558], [9.588, 4.347, 10.257], [1.067, 7.062, 6.177], [1.018, 0.929, 12.654], [4.085, 6.393, 16.149], [8.748, 9.251, 8.308], [8.274, 3.358, 5.315], [9.363, 3.619, 7.754], [5.638, 2.512, 8.321], [3.625, 4.029, 10.53], [7.19, 0.012, 11.994], [3.914, 7.775, 13.794], [0.455, 4.319, 11.076], [4.597, 10.316, 5.756], [0.81, 0.624, 8.188], [6.348, 6.304, 9.061], [2.782, 2.693, 10.881], [2.686, 7.642, 12.747], [2.168, 0.381, 9.078], [7.698, 5.417, 9.057], [10.266, 2.408, 14.348], [1.453, 5.366, 10.392], [5.199, 10.449, 17.231], [9.34, 7.04, 18.202], [7.499, 8.878, 21.05], [2.02, 0.794, 24.253], [1.771, 10.053, 20.449], [3.72, 3.633, 20.927], [3.769, 7.192, 24.684], [3.769, 9.999, 24.625], [7.268, 10.001, 24.633], [7.271, 1.943, 24.683], [3.77, 4.75, 24.63], [3.806, 9.077, 16.261], [4.009, 1.761, 14.665], [2.515, 6.118, 18.976], [9.01, 4.796, 22.677], [8.719, 1.518, 19.13], [9.019, 7.518, 22.869], [9.019, 0.796, 24.255], [5.518, 10.044, 22.671], [9.017, 3.86, 18.721], [6.851, 4.279, 16.855], [5.392, 10.271, 20.614], [0.309, 8.736, 21.005], [2.02, 6.044, 24.257], [5.529, 3.947, 19.087], [2.01, 3.717, 15.073], [9.009, 10.045, 22.671], [5.944, 1.616, 18.177], [7.268, 4.752, 24.638], [5.519, 4.796, 22.676], [5.521, 0.795, 24.257], [3.476, 0.896, 17.569], [5.771, 5.232, 20.626], [3.738, 8.905, 21.045], [3.77, 1.94, 24.683], [0.271, 3.381, 23.157], [5.161, 5.162, 17.324], [2.063, 4.986, 20.519], [2.017, 4.792, 22.675], [3.94, 6.209, 20.994], [3.772, 8.63, 23.154], [2.021, 2.266, 22.865], [5.52, 7.517, 22.871], [2.017, 10.041, 22.67], [1.915, 1.917, 14.109], [9.0, 4.663, 20.58], [0.268, 10.0, 24.623], [0.271, 7.192, 24.683], [6.992, 0.905, 20.821], [0.501, 2.696, 17.18], [0.27, 8.629, 23.153], [0.118, 0.864, 20.763], [7.27, 3.386, 23.16], [9.148, 7.654, 20.109], [7.271, 7.194, 24.685], [3.771, 3.381, 23.157], [0.257, 3.539, 20.917], [3.979, 2.592, 19.115], [0.272, 1.941, 24.682], [9.018, 6.046, 24.26], [5.522, 2.268, 22.871], [7.226, 3.755, 21.095], [3.801, 7.531, 19.449], [5.521, 6.045, 24.261], [9.02, 2.269, 22.869], [0.269, 4.75, 24.628], [1.644, 0.518, 15.558], [0.112, 2.276, 19.159], [2.017, 3.39, 19.06], [2.02, 7.515, 22.867], [0.906, 8.512, 16.587], [7.269, 8.635, 23.157], [7.283, 9.19, 12.985], [7.656, 6.217, 20.439], [6.805, 2.43, 14.295], [8.694, 7.875, 15.702], [8.707, 0.132, 20.586], [5.421, 6.478, 18.811], [10.189, 5.945, 14.943], [8.674, 1.621, 14.366], [5.314, 9.284, 18.84], [2.007, 10.083, 17.098], [10.48, 6.084, 20.526], [3.726, 3.756, 17.28], [3.758, 0.912, 20.286], [3.238, 2.287, 12.394], [1.108, 0.499, 18.546], [9.01, 9.484, 19.197], [5.23, 2.201, 13.348], [1.769, 3.98, 16.875], [8.958, 10.364, 14.842], [7.496, 9.017, 14.87], [2.428, 8.955, 18.833], [9.747, 7.012, 12.617], [10.229, 7.059, 16.576], [8.273, 1.103, 12.515], [8.296, 2.049, 16.42], [7.557, 2.793, 17.837], [0.872, 5.572, 17.098], [10.012, 9.513, 11.766]]}, "structure_after_r2SCAN": {"cell_angstrom": [10.5, 10.5, 30.0], "elements": "O Si O O O O O O O O O O O Si Si Si O O Si Si O O O O Si Si O Si Si O Si O Si O O O O Si O Si Si O O O Si O O O O O Si O O O O O O O Si O Si O Si O O Si Si Si Si O O O Hf O O Hf Hf O O O O O O O O O O O O Hf O O O Hf O Hf O O O O O O Hf O Hf O O Hf Hf Hf O O Hf O O O Hf Hf O O O O Hf O Hf Hf O Hf O Hf O Hf O O Hf Hf O O O Hf O O O Hf O O O O Nb O O Nb O Ta O O O O O O Nb Ta O Ta O O Ta O O Nb O O", "tags": "0110011100010000110011011111000110010011100000101001011000011110001100111112112222211121222111121121222111221121222211221121212211222112221112121111111111111111111111111111", "positions_angstrom": [[9.02, 7.674, 6.196], [4.685, 7.557, 15.17], [3.01, 7.051, 11.158], [6.569, 7.898, 8.806], [5.704, 0.952, 7.848], [2.035, 8.89, 12.727], [8.452, 7.802, 10.535], [2.955, 1.664, 9.698], [7.184, 9.766, 6.258], [5.627, 4.313, 5.63], [6.888, 3.154, 7.515], [1.231, 2.878, 11.115], [9.786, 10.264, 6.156], [10.114, 6.482, 6.534], [3.222, 9.884, 6.476], [6.782, 3.162, 5.886], [6.267, 7.783, 14.951], [1.679, 6.419, 13.417], [4.653, 4.762, 6.896], [9.652, 3.538, 6.171], [5.644, 5.722, 10.424], [0.531, 7.508, 10.464], [3.261, 10.345, 8.028], [5.851, 2.952, 9.87], [9.8, 7.971, 11.379], [1.866, 6.722, 10.024], [1.823, 9.955, 10.34], [0.119, 5.976, 13.442], [9.175, 4.836, 8.793], [6.327, 1.685, 5.396], [5.993, 0.391, 6.324], [7.302, 10.125, 10.329], [1.194, 9.954, 11.843], [0.166, 2.249, 6.029], [3.303, 5.57, 6.471], [0.023, 4.66, 12.534], [5.41, 5.811, 7.862], [2.508, 6.942, 6.888], [5.88, 0.716, 12.248], [5.243, 4.188, 10.802], [7.746, 8.811, 9.488], [2.224, 7.022, 8.481], [3.272, 8.268, 6.396], [9.987, 6.098, 8.126], [8.67, 9.215, 6.687], [1.891, 0.118, 5.855], [6.864, 10.227, 15.647], [4.352, 3.371, 7.732], [5.619, 3.845, 12.34], [10.084, 5.055, 5.724], [0.534, 0.724, 6.558], [9.564, 4.217, 10.214], [1.067, 7.062, 6.177], [1.271, 0.788, 12.658], [4.551, 6.202, 16.038], [8.748, 9.251, 8.308], [8.274, 3.358, 5.315], [9.363, 3.619, 7.754], [5.638, 2.512, 8.321], [3.643, 4.029, 10.613], [7.344, 0.066, 11.89], [3.999, 7.491, 13.71], [0.429, 4.253, 11.032], [4.597, 10.316, 5.756], [0.81, 0.624, 8.188], [6.348, 6.304, 9.061], [2.826, 2.673, 10.948], [2.72, 7.445, 12.722], [2.168, 0.381, 9.078], [7.698, 5.417, 9.057], [10.528, 2.392, 14.242], [1.421, 5.195, 10.187], [5.552, 10.192, 17.107], [9.574, 6.716, 18.093], [7.946, 8.608, 20.894], [2.459, 0.525, 24.091], [2.19, 9.807, 20.292], [4.217, 3.394, 20.754], [4.208, 6.924, 24.522], [4.208, 9.731, 24.463], [7.707, 9.732, 24.471], [7.71, 1.674, 24.521], [4.209, 4.481, 24.468], [4.123, 8.85, 16.115], [4.25, 1.665, 14.645], [3.004, 5.752, 18.74], [9.449, 4.528, 22.515], [9.152, 1.268, 18.996], [9.458, 7.249, 22.707], [9.458, 0.527, 24.093], [5.957, 9.776, 22.509], [9.419, 3.608, 18.574], [7.298, 4.059, 16.719], [5.81, 10.017, 20.449], [0.731, 8.487, 20.856], [2.459, 5.776, 24.095], [6.006, 3.654, 18.901], [2.351, 3.649, 15.0], [9.448, 9.776, 22.509], [6.328, 1.304, 18.098], [7.707, 4.483, 24.476], [5.958, 4.527, 22.514], [5.96, 0.526, 24.095], [3.87, 0.653, 17.451], [6.176, 4.933, 20.47], [4.184, 8.636, 20.887], [4.209, 1.672, 24.521], [0.71, 3.112, 22.995], [5.609, 4.926, 17.183], [2.514, 4.713, 20.356], [2.456, 4.523, 22.513], [4.316, 5.96, 20.841], [4.211, 8.361, 22.992], [2.46, 1.997, 22.703], [5.959, 7.248, 22.71], [2.456, 9.772, 22.508], [2.154, 1.807, 14.092], [9.423, 4.402, 20.428], [0.707, 9.731, 24.461], [0.71, 6.924, 24.521], [7.433, 0.617, 20.681], [0.936, 2.607, 17.055], [0.709, 8.36, 22.991], [0.562, 0.618, 20.615], [7.709, 3.117, 22.998], [9.538, 7.388, 19.986], [7.71, 6.925, 24.523], [4.21, 3.112, 22.995], [0.678, 3.284, 20.764], [4.409, 2.314, 18.926], [0.711, 1.672, 24.52], [9.458, 5.778, 24.098], [5.961, 1.999, 22.709], [7.656, 3.476, 20.932], [4.216, 7.263, 19.284], [5.96, 5.777, 24.099], [9.459, 2.0, 22.707], [0.708, 4.482, 24.466], [1.97, 0.326, 15.468], [0.537, 2.038, 18.988], [2.461, 3.129, 18.943], [2.459, 7.246, 22.705], [1.165, 8.346, 16.504], [7.708, 8.366, 22.995], [7.494, 9.221, 12.812], [8.056, 5.945, 20.343], [7.046, 2.368, 14.244], [8.965, 7.918, 15.71], [9.157, -0.135, 20.428], [5.856, 6.204, 18.702], [10.113, 5.761, 14.935], [8.932, 1.588, 14.216], [5.701, 8.99, 18.688], [2.357, 9.817, 16.943], [10.902, 5.836, 20.345], [4.156, 3.548, 17.129], [4.178, 0.654, 20.148], [3.416, 2.206, 12.391], [1.519, 0.265, 18.399], [9.466, 9.215, 19.041], [5.434, 2.187, 13.335], [2.194, 3.929, 16.798], [9.238, 10.312, 14.567], [7.802, 8.939, 14.678], [2.821, 8.678, 18.692], [9.684, 7.134, 12.762], [10.442, 6.903, 16.483], [8.455, 1.156, 12.361], [8.634, 1.815, 16.317], [7.928, 2.566, 17.745], [1.253, 5.526, 16.866], [10.13, 9.511, 11.713]]}, "run_times": ["melt and quench of 2 cells with the learned potential PET-MAD, 64 runs (172 atoms): 2,566 to 5,999 s each on 4 vCPUs (AMD EPYC, Intel Xeon).", "r²SCAN relaxation, 128 runs (172 atoms): 135 to 1,030 s each on 16 vCPUs (AMD EPYC, Intel Xeon).", "HSE06 single point, 4 runs (172 atoms): 442 to 1,088 s each on 16 vCPUs (AMD EPYC, Intel Xeon)."]}